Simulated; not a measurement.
{"material": "amorphous SiO₂/largely crystalline HfO₂ with an oxide layer of 75% Zr and 25% Sr", "family": "dipole layers between amorphous silica and largely crystalline hafnia", "design": {"dopant": "Sr", "codopant": "Zr", "share": 75}, "added_cations_1e14_per_cm2": {"Sr": 1.81, "Zr": 5.44}, "method": "Learned potentials made this structure. NEP89 quenched the two films, and PET-MAD relaxed them, and then, with every mass set to 25 u, melted the middle of the stack at 5000 K, held it at 3200 K for 4.5 ps, cooled it to 1400 K in 9 ps and then to 100 K, and relaxed it. r²SCAN at 500 eV (PAW, Γ point, dipole correction) then relaxed it for up to 12 steps, towards 0.12 eV/Å. Atoms tagged 0 stayed where the potentials put them, and those tagged 2 moved as one body. The undoped stacks' and crystalline oxides' values were calculated beforehand in the DFT code, with the same PAW files. A threshold shift is the vacuum step of a blank, which is the same stack with a layer of HfO₂, less this stack's.", "check_against_measurements": "This method missed its check: for six elements, differences between mean shifts were 0.32 V off, where 0.25 was allowed and predicting no change gives 0.44. That supports a large change's direction, and not its size. The other quantities are unchecked. Measured with Sr alone, in other stacks: the most negative of five caps of unknown dose (Kirsch et al., Applied Physics Letters, 2008), whose shifts were 0.25 to 0.6 V in size (Sivasubramani et al., VLSI Symposium 2007). No measured shift was compared for Zr.", "limits": "There is no silicon channel, gate metal or fixed charge, and the layer was put at the interface by hand. The potentials have no explicit long-range electrostatics. PET-MAD's energies favour large dipoles more than r²SCAN's do, so it probably exaggerates differences between layers. The slab's free faces can set its gap. The melt's height is fixed by an assumed volume for each oxide, which the added thickness mostly repeats.", "note": "This is one small glass. Its step scatters from glass to glass by 0.6 to 1.2 V, depending on the layer, so only the mean of many is a prediction. A state's shares are as the DFT code divides it among the atoms, and another division would give other shares.", "zero_of_the_shifts": "The blank only adds HfO₂ to HfO₂, which should shift nothing, yet its vacuum step lies 0.26 ± 0.05 V from that of the stack with no layer, for an unknown cause. So the zero of these shifts is unsure by about that much, and those from the blank were mostly more negative than the measured ones.", "threshold_shift_of_all_cells_V": {"mean": -0.429, "standard_error": 0.064, "cells": 127, "mean_from_the_stack_with_no_layer": -0.161}, "r2SCAN": {"vacuum_step_hafnia_less_silica_eV": -1.241, "slab_gap_eV": 4.269, "highest_filled_state_shares": {"O": 0.95, "Si": 0.01, "Hf": 0.01, "Zr": 0.03, "Sr": 0.01}, "lowest_empty_state_shares": {"O": 0.39, "Si": 0.0, "Hf": 0.42, "Zr": 0.18, "Sr": 0.0}, "threshold_shift_V": -0.436, "largest_force_left_eV_per_angstrom": 0.143, "dopants": {"Sr": {"effective_coordination_number": 5.99, "oxygen_bond_angstrom": 2.579, "share_of_its_oxygens_on_Si": 0.14, "share_of_its_oxygens_on_Hf": 0.71}, "Zr": {"effective_coordination_number": 4.31, "oxygen_bond_angstrom": 2.016, "share_of_its_oxygens_on_Si": 0.48, "share_of_its_oxygens_on_Hf": 0.3}}, "Si_O_Si_bridges": 43, "oxygens_on_one_Si": 10, "O_O_bonds": 0}, "structure_from_the_learned_potentials": {"cell_angstrom": [10.5, 10.5, 29.0], "elements": "O O O O Si O O Si Si Si O O Si O O O O Si Si O O O O O Si Si O Si O O O O O Si Si Si O Si Si Si Si O O O O O O Si O O O O O O O O O O Si Si Si O O Si O O Si O O O Si O O O Hf O O Hf O O O Hf O O Hf O Hf Hf O O O O Hf Hf Hf O O O Hf Hf O O O O O O O Hf Hf Hf Hf O O Hf Hf O O O O Hf O O Hf Hf O Hf O Hf O O O Hf O O O O O O Hf O O O O O Zr O Sr Zr O O Zr O O O Sr O O Zr O O O O O Zr O Zr", "tags": "0100101111100111011011101001101010000000011100100110101000010000011011102121121212222122211211122112222222111111122211111211211212121212222212111111111111111111111111", "positions_angstrom": [[6.782, 2.084, 7.379], [3.548, 4.619, 12.124], [2.41, 1.189, 8.176], [6.141, 0.869, 5.139], [10.331, 5.71, 12.454], [6.708, 7.78, 6.407], [6.238, 4.153, 11.511], [10.407, 1.998, 10.823], [10.14, 4.961, 9.679], [5.427, 7.282, 10.654], [0.031, 3.482, 14.83], [4.824, 8.987, 5.26], [7.979, 6.825, 6.825], [6.046, 0.98, 14.532], [4.707, 6.203, 9.694], [0.514, 5.601, 10.958], [10.348, 5.186, 8.061], [2.359, 0.478, 9.628], [8.441, 7.327, 9.724], [9.706, 1.882, 7.781], [1.334, 1.338, 10.516], [6.957, 7.511, 10.235], [8.737, 5.739, 10.006], [5.014, 4.557, 7.576], [5.098, 10.312, 10.696], [10.426, 5.354, 6.445], [1.465, 5.712, 5.993], [9.584, 2.996, 13.617], [2.054, 9.42, 9.257], [2.702, 5.34, 8.271], [10.17, 3.395, 10.035], [10.083, 3.88, 5.889], [10.299, 2.133, 12.425], [9.359, 0.531, 8.615], [7.016, 2.098, 5.766], [4.957, 0.007, 5.867], [5.346, 5.989, 5.317], [6.513, 0.741, 8.236], [1.21, 9.049, 7.899], [5.143, 7.518, 5.927], [9.977, 2.309, 6.235], [3.654, 0.506, 10.557], [8.767, 9.616, 12.95], [0.933, 5.826, 13.627], [9.336, 6.486, 5.95], [7.905, 10.429, 8.254], [5.669, 10.4, 12.204], [2.366, 6.455, 7.144], [0.948, 1.643, 5.9], [4.798, 8.748, 10.388], [6.049, 0.75, 9.772], [7.331, 5.355, 7.015], [9.308, 7.005, 12.604], [8.602, 1.874, 5.426], [4.202, 3.613, 9.901], [1.222, 7.476, 7.689], [6.362, 3.542, 5.366], [3.753, 7.246, 6.79], [2.174, 0.802, 6.58], [4.687, 3.632, 11.497], [5.979, 4.816, 6.295], [10.334, 9.829, 8.174], [5.356, 10.391, 7.465], [4.13, 4.898, 8.892], [1.809, 9.721, 6.552], [5.543, 6.795, 12.205], [4.988, 0.931, 13.292], [3.577, 0.885, 5.759], [9.349, 0.945, 10.18], [4.713, 2.302, 12.441], [9.689, 8.578, 12.118], [8.545, 7.534, 8.145], [7.655, 5.7, 22.035], [5.875, 5.869, 16.567], [2.403, 6.819, 22.331], [0.262, 1.947, 17.945], [8.367, 2.151, 14.237], [9.405, 1.568, 22.332], [9.374, 1.814, 20.107], [7.653, 8.226, 21.842], [7.637, 1.896, 18.046], [4.153, 4.236, 23.431], [4.145, 2.979, 21.848], [5.904, 8.192, 23.794], [2.403, 1.57, 22.332], [9.388, 9.674, 19.856], [5.905, 6.818, 22.326], [4.153, 9.485, 23.429], [2.406, 5.385, 23.861], [9.457, 4.365, 19.923], [2.435, 9.745, 19.917], [0.65, 8.226, 21.845], [7.622, 8.515, 19.754], [0.315, 8.427, 16.554], [4.292, 3.119, 19.658], [5.907, 5.384, 23.855], [0.652, 2.976, 21.85], [7.524, 9.855, 18.16], [5.95, 0.561, 18.591], [5.905, 1.568, 22.331], [9.404, 2.94, 23.803], [2.401, 8.192, 23.8], [5.904, 0.132, 23.858], [2.405, 0.134, 23.859], [4.153, 0.453, 22.039], [7.653, 2.976, 21.847], [1.78, 6.889, 16.408], [9.383, 5.896, 18.565], [7.717, 3.236, 19.628], [0.5, 3.052, 19.542], [4.155, 8.681, 19.72], [5.518, 4.829, 14.017], [4.665, 2.127, 17.975], [0.654, 9.481, 23.43], [7.654, 9.48, 23.428], [9.405, 0.131, 23.859], [5.925, 7.136, 20.183], [7.601, 7.164, 18.177], [4.158, 7.279, 18.244], [9.297, 0.493, 18.204], [9.232, 7.058, 20.216], [7.654, 0.451, 22.041], [2.388, 6.257, 18.293], [5.746, 5.889, 18.55], [9.403, 8.189, 23.797], [0.737, 8.763, 19.864], [2.351, 7.106, 20.16], [7.656, 4.234, 23.428], [5.96, 1.833, 20.211], [9.403, 5.383, 23.857], [5.924, 9.68, 20.142], [0.654, 4.233, 23.434], [2.392, 2.344, 19.941], [5.903, 2.944, 23.799], [0.569, 9.808, 17.982], [0.654, 0.45, 22.04], [0.656, 5.698, 22.041], [2.403, 2.943, 23.804], [9.406, 6.817, 22.328], [4.145, 8.228, 21.845], [7.777, 4.646, 18.059], [4.153, 5.702, 22.04], [9.585, 6.698, 16.409], [0.504, 7.377, 18.429], [6.98, 5.45, 12.821], [7.839, 5.52, 14.663], [2.502, 0.784, 17.526], [0.949, 5.108, 15.55], [5.977, 4.334, 19.861], [0.736, 8.924, 12.393], [3.726, 5.652, 13.764], [9.374, 8.401, 10.511], [3.548, 0.313, 13.706], [3.319, 7.612, 13.686], [6.673, 3.456, 15.825], [9.248, 4.444, 12.728], [7.105, 8.627, 15.075], [7.921, 10.386, 14.572], [1.515, 9.448, 15.369], [9.252, 10.104, 16.13], [0.801, 4.772, 18.092], [2.792, 4.654, 15.271], [3.76, 4.793, 18.657], [7.479, 6.934, 15.992], [4.399, 9.941, 18.108], [2.322, 9.244, 13.613]]}, "structure_after_r2SCAN": {"cell_angstrom": [10.5, 10.5, 29.0], "elements": "O O O O Si O O Si Si Si O O Si O O O O Si Si O O O O O Si Si O Si O O O O O Si Si Si O Si Si Si Si O O O O O O Si O O O O O O O O O O Si Si Si O O Si O O Si O O O Si O O O Hf O O Hf O O O Hf O O Hf O Hf Hf O O O O Hf Hf Hf O O O Hf Hf O O O O O O O Hf Hf Hf Hf O O Hf Hf O O O O Hf O O Hf Hf O Hf O Hf O O O Hf O O O O O O Hf O O O O O Zr O Sr Zr O O Zr O O O Sr O O Zr O O O O O Zr O Zr", "tags": "0100101111100111011011101001101010000000011100100110101000010000011011102121121212222122211211122112222222111111122211111211211212121212222212111111111111111111111111", "positions_angstrom": [[6.782, 2.084, 7.379], [3.348, 4.822, 12.099], [2.41, 1.189, 8.176], [6.141, 0.869, 5.139], [10.201, 5.739, 12.37], [6.708, 7.78, 6.407], [5.986, 4.002, 11.456], [10.37, 2.021, 10.794], [10.032, 4.969, 9.648], [5.439, 7.339, 10.604], [-0.381, 3.508, 14.784], [4.824, 8.987, 5.26], [7.979, 6.825, 6.825], [5.629, 1.269, 14.556], [4.723, 6.226, 9.67], [0.397, 5.642, 10.891], [10.348, 5.186, 8.061], [2.338, 0.498, 9.63], [8.388, 7.349, 9.702], [9.706, 1.882, 7.781], [1.31, 1.381, 10.5], [6.886, 7.707, 10.028], [8.603, 5.736, 9.976], [5.014, 4.557, 7.576], [5.081, 10.388, 10.741], [10.426, 5.354, 6.445], [1.465, 5.712, 5.993], [9.336, 3.049, 13.455], [2.045, 9.433, 9.265], [2.702, 5.34, 8.271], [10.066, 3.407, 10.012], [10.083, 3.88, 5.889], [10.231, 2.199, 12.392], [9.359, 0.531, 8.615], [7.016, 2.098, 5.766], [4.957, 0.007, 5.867], [5.346, 5.989, 5.317], [6.513, 0.741, 8.236], [1.21, 9.049, 7.899], [5.143, 7.518, 5.927], [9.977, 2.309, 6.235], [3.652, 0.573, 10.519], [8.583, 9.654, 12.73], [0.801, 5.722, 13.528], [9.336, 6.486, 5.95], [7.905, 10.429, 8.254], [5.609, 10.693, 12.263], [2.366, 6.455, 7.144], [0.948, 1.643, 5.9], [4.752, 8.809, 10.574], [6.07, 0.741, 9.782], [7.331, 5.355, 7.015], [9.222, 7.041, 12.575], [8.602, 1.874, 5.426], [3.985, 3.639, 9.898], [1.222, 7.476, 7.689], [6.362, 3.542, 5.366], [3.753, 7.246, 6.79], [2.174, 0.802, 6.58], [4.383, 3.708, 11.509], [5.979, 4.816, 6.295], [10.334, 9.829, 8.174], [5.356, 10.391, 7.465], [4.13, 4.898, 8.892], [1.809, 9.721, 6.552], [5.716, 6.811, 12.107], [4.64, 1.093, 13.287], [3.577, 0.885, 5.759], [9.335, 0.932, 10.181], [4.174, 2.402, 12.462], [9.587, 8.594, 12.067], [8.545, 7.534, 8.145], [6.983, 6.352, 21.661], [5.113, 6.284, 16.139], [1.731, 7.472, 21.958], [-0.351, 2.476, 17.647], [7.973, 2.298, 13.825], [8.733, 2.22, 21.959], [8.719, 2.394, 19.758], [6.981, 8.879, 21.469], [7.017, 2.433, 17.753], [3.481, 4.888, 23.058], [3.473, 3.631, 21.474], [5.231, 8.844, 23.42], [1.731, 2.223, 21.959], [8.728, 10.25, 19.604], [5.233, 7.47, 21.952], [3.48, 10.137, 23.055], [1.734, 6.038, 23.487], [8.812, 4.944, 19.574], [1.781, 10.336, 19.456], [-0.022, 8.878, 21.471], [6.941, 9.061, 19.366], [-0.378, 8.93, 16.198], [3.632, 3.666, 19.284], [5.234, 6.036, 23.481], [-0.021, 3.629, 21.476], [6.943, 10.404, 17.792], [5.311, 1.108, 18.214], [5.232, 2.22, 21.957], [8.732, 3.593, 23.429], [1.729, 8.845, 23.427], [5.231, 0.784, 23.484], [1.732, 0.786, 23.485], [3.481, 1.106, 21.665], [6.981, 3.628, 21.473], [1.106, 7.088, 16.013], [8.716, 6.46, 18.19], [7.064, 3.841, 19.279], [-0.122, 3.632, 19.206], [3.5, 9.255, 19.329], [5.266, 4.703, 13.874], [3.998, 2.647, 17.628], [-0.019, 10.134, 23.056], [6.982, 10.133, 23.054], [8.732, 0.783, 23.486], [5.2, 7.735, 19.8], [6.813, 7.659, 17.806], [3.461, 7.846, 17.825], [8.674, 1.068, 18.046], [8.558, 7.662, 19.806], [6.982, 1.104, 21.667], [1.733, 6.812, 17.942], [5.009, 6.461, 18.138], [8.731, 8.842, 23.424], [0.098, 9.325, 19.482], [1.698, 7.728, 19.805], [6.983, 4.886, 23.054], [5.307, 2.426, 19.838], [8.73, 6.036, 23.483], [5.271, 10.273, 19.759], [-0.018, 4.885, 23.06], [1.742, 2.908, 19.65], [5.23, 3.596, 23.425], [-0.182, 10.344, 17.636], [-0.018, 1.102, 21.666], [-0.016, 6.35, 21.667], [1.73, 3.595, 23.431], [8.733, 7.469, 21.954], [3.473, 8.88, 21.471], [7.207, 5.156, 17.648], [3.48, 6.354, 21.666], [8.85, 7.274, 16.202], [-0.094, 7.913, 18.05], [6.829, 5.289, 12.703], [7.48, 5.691, 14.56], [1.858, 1.22, 17.065], [0.61, 5.126, 15.489], [5.325, 4.919, 19.423], [0.625, 8.898, 12.458], [3.498, 5.575, 13.923], [9.387, 8.373, 10.457], [3.313, 0.229, 13.598], [3.266, 7.539, 13.804], [6.404, 3.622, 15.663], [9.058, 4.504, 12.597], [6.534, 8.884, 14.626], [7.442, 10.577, 14.117], [1.227, 9.735, 15.342], [8.735, 10.356, 15.624], [0.196, 5.236, 17.783], [2.432, 4.582, 15.378], [3.061, 5.355, 18.358], [6.837, 7.248, 15.626], [3.8, 10.456, 17.696], [2.169, 9.134, 13.727]]}, "run_times": ["melt and quench of 2 cells with the learned potential PET-MAD, 64 runs (166 atoms): 2,000 to 5,212 s each on 4 vCPUs (AMD EPYC, Intel Xeon).", "r²SCAN relaxation, 128 runs (166 atoms): 101 to 847 s each on 16 vCPUs (AMD EPYC, Intel Xeon).", "HSE06 single point, 4 runs (166 atoms): 490 to 643 s each on 16 vCPUs (AMD EPYC)."]}